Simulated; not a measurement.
{"formula": "ZnSb2O6", "space_group": "P4_2/mnm", "property": "point defect", "of": {"defect": "interstitial Zn"}, "method": {"name": "r²SCAN supercell at one k-point, searched from several starting structures in PBEsol, relaxed in VASP, given its energies by single points in our DFT code, corrected for its size, and set against HSE06's band edges", "program": "VASP 6.6.1 for the supercells' structures, with our DFT code for their energies, our DFT code for the band edges and the permittivity, and pydefect 0.10.1 for the correction", "known_error": "This sort of defect wasn't checked systematically, but donors' levels deeper than 0.1 eV were 0.4 eV from measured ones on average, and anion vacancies' 0.6 eV; formation energies were 0.5 eV off for Schottky and Frenkel pairs, nearly all in halides, and a like calculation of neutral oxygen vacancies was 0.8 eV off. All those tests but the oxygen vacancies' had VASP's energies for the supercells, and not our DFT code's. The cells weren't relaxed again in our DFT code, which would usually change the energies only slightly."}, "notes": ["Charges from +2 to 0 were calculated, in a supercell of 90 atoms whose images lie 10.4 Å apart. There, at one mean-value k-point, away from Γ, VASP relaxed six defect structures with PBEsol, and then, with r²SCAN, the best at each charge that the defect held. A relaxation stops, often at its first step in the second functional, once it is predicted to gain under 4 meV more in the first or 8 meV in the second, and that gain is counted. One that runs out of steps may have up to 50 meV left. The size correction (after Kumagai and Oba) uses a static permittivity of 10.0 to 12.6 by axis.", "Only its likeliest places were calculated, so a lower one may have been missed. Only the nearest neighbours are listed, so longer bonds may be left out. HSE06 often makes so wide a gap too narrow, by a few tenths of an eV or, in the widest, by over 2 eV, so levels may lie further from one edge or both than is given, and one just inside the true gap may be missed. The edges' error also passes into the formation energies of charged states, and of those with a shallow or localised carrier.", "The remaining notes are on the crystal's structure and ground state.", "The gap of an oxide of Zn, Cd, In or tetravalent Sn in r²SCAN is often half the real one."], "caution": "Some of these results are doubtful; see the notes after them.", "values": {"host_band_gap_eV": 2.77, "stable_charges": [2, 1, 0], "further_charges_may_be_stable": true, "transition_levels": [{"charges": "+2/+1", "above_valence_band_eV": 2.67, "below_conduction_band_eV": 0.1, "kind": "shallow donor"}, {"charges": "+1/0", "above_valence_band_eV": 2.74, "below_conduction_band_eV": 0.02, "kind": "shallow donor"}], "formation_energy_with_fermi_level_at_valence_band_top_eV": {"+2": -3.35, "+1": -0.69, "0": 2.05}, "formation_energy_with_fermi_level_in_mid_gap_eV": -0.59, "growth_for_these_energies": {"favours_the_defect": "most", "chemical_potentials_from_elements_at_0_K_eV": {"Zn": -1.26}, "in_equilibrium_with": ["solid Zn₇Sb₂O₁₂", "solid ZnSb₂O₄ from the Materials Project"]}, "opposite_growth": {"chemical_potentials_from_elements_at_0_K_eV": {"Zn": -3.25}, "in_equilibrium_with": ["O₂ gas at 1000 K and 1 bar", "solid SbO₂ from the Materials Project"], "adds_to_formation_energy_eV": 1.98}}, "structure": {"cell": {"a": 4.682, "c": 9.294}, "sites": [["Zn", "2a", 0, 0, 0], ["Sb", "4e", 0, 0, 0.3322], ["O", "4f", 0.3111, 0.3111, 0], ["O", "8j", 0.3007, 0.3007, 0.3267]], "relaxed_in": "r²SCAN", "starting_structure": "a measured one from the Crystallography Open Database"}, "ground_state": {"method": "r²SCAN", "program": "our DFT code", "energy_above_hull_meV_per_atom": 0, "magnetic_order": "none"}, "notes_on_the_results": {"notes": ["Aligned by the mean electrostatic potential, HSE06's valence-band top lies 0.93 eV below r²SCAN's, and its conduction-band bottom 0.28 eV above r²SCAN's, whose gap is 1.56 eV with the supercell's settings. These values leave out spin–orbit coupling, which hardly changes the ground state's gap. Unless it is said below, a deep level stays put while those edges move, so its depth changes by that edge's shift.", "The formation energies and levels are from single points in our DFT code with r²SCAN, at the same k-point, on the structures that VASP relaxed: the perfect cell's and the defect's at a charge of +2. The elements' energies are our DFT code's too, as the chemical potentials are. The structures, the spins, the orbitals that decide which states count and the band masses are VASP's. So are r²SCAN's own gap and band edges above.", "The level (+2/+1) is shallow: no deeper state of its electron was found by a search that began in PBEsol, and a hydrogen-like model with a calculated band mass of 0.25 free-electron masses binds it by roughly 0.1 eV. The level (+1/0) is shallow: no deeper state of its electron was found by a search that began in PBEsol, and a hydrogen-like model with a calculated band mass of 0.25 free-electron masses binds it by roughly 0.025 eV.", "At a charge of +2, it has 6 O at 1.90 to 2.20 Å.", "From its element at 0 K, whatever else that would form, it costs 1.26 eV less.", "No run was made at a negative charge, since the search stops where PBEsol shows no level of the defect's own for more electrons, so such a state isn't ruled out.", "O₂ is taken as no richer than at 1000 K and 1 bar, and all else is at 0 K. With the Fermi level less than 1.68 eV above the valence-band top its energy is below zero, so it would form until it had pushed the Fermi level back."]}, "run_times": {"this_property": ["Our DFT code, r²SCAN single point (18 atoms, 75 k-points): 7 s on 4 vCPUs (Intel Xeon 6975P-C).", "Our DFT code, HSE06 single point with band energies (18 atoms, 75 k-points, bands at 2 k-points): 68 s on 16 vCPUs (AMD EPYC).", "Our DFT code, r²SCAN single point with band energies (18 atoms, 108 k-points, bands at 4 k-points): 11 s on 4 vCPUs (Intel Xeon Platinum 8488C).", "Our DFT code, r²SCAN DFPT Γ-point phonons, permittivity and Born charges with their ground state (18 atoms, 64 k-points, further k-points of its own for the field's response): 2.4 min on 4 vCPUs (AMD EPYC).", "pydefect, finite-size charge corrections, 5 runs: 2 to 3 s each on 4 vCPUs, summing to 12 s.", "Our DFT code, r²SCAN single point, 2 runs (1 k-point): 7 s (90 atoms) and 59 s (91 atoms, charged cell) on 4 vCPUs (Intel Xeon).", "Its runs, timed or not, include those on the perfect crystal, and any on an element, but not those behind its hull of competing phases."]}}